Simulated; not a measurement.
{"formula": "LiAgF4", "space_group": "C2/m", "property": "effective masses", "method": {"name": "r²SCAN without spin–orbit coupling or phonons, as the bare bands' conductivity masses, averaged over each edge's carriers at 300 K", "program": "The DFT code and BoltzTraP2 26.3.1", "known_error": "We have no test on the edges of a gap that may lie between d levels, whose masses depend strongly on the functional."}, "notes": ["A carrier's mass is the harmonic mean over directions.", "The distance to the next band is the least at one k-point, among the states within 0.1 eV of the edge.", "Coordinates of k are in the reciprocal axes of the conventional cell.", "The remaining notes are on the crystal's structure and ground state.", "In our tests on oxides and fluorides of Cu or Ag that is beyond divalent, the gap in r²SCAN was typically 45 to 65% narrower than HSE06's, which may itself be too wide."], "caution": "Some of these results are doubtful; see the notes after them.", "values": {"electron_mass_mₑ": 1.2, "electron_masses_by_direction_mₑ": {"along b": 0.56, "at 20° from [101]": 1.5, "at 14° from [10−1]": 40}, "electron_density_of_states_mass_mₑ": 3.5, "effective_density_of_conduction_states_at_300_K_per_cm3": 1.6e+20, "conduction_bottom_at": "zone-boundary point k = (0, 0, 0.5)", "distance_to_the_next_conduction_band_eV": "over 5", "hole_mass_mₑ": 3.0, "hole_masses_by_direction_mₑ": {"at 5° from c": 1.3, "along b": 5.9, "at 5° from the normal to the bc plane": 22}, "hole_density_of_states_mass_mₑ": 7.1, "effective_density_of_valence_states_at_300_K_per_cm3": 4.8e+20, "valence_top_at": "zone-boundary point k = (0.5, 0.5, 0)", "distance_to_the_next_valence_band_eV": 0.42}, "structure": {"cell": {"a": 6.662, "b": 6.342, "c": 3.511, "beta": 98.22}, "sites": [["Li", "2a", 0, 0, 0], ["Ag", "2d", 0, 0.5, 0.5], ["F", "4h", 0, 0.196, 0.5], ["F", "4i", 0.2916, 0, 0.058]], "relaxed_in": "r²SCAN", "starting_structure": "a calculated one from the Materials Project"}, "ground_state": {"method": "r²SCAN", "program": "dft", "energy_above_hull_meV_per_atom": 10, "magnetic_order": "none"}, "notes_on_the_results": {"notes": ["Electrons, whose edge lies at the zone-boundary point k = (0, 0, 0.5): 0.56 mₑ along b, 1.50 at 20° from [101] and 39.6 at 14° from [10−1], with a harmonic mean of 1.22. Their density-of-states mass, with all bands and valleys, is 3.50 mₑ. At the edge's own wavevector, the next band lies 8.71 eV higher. Among the states within 0.1 eV of the edge, that vertical distance falls to about 6.91 eV.", "The gap of these bands, 1.32 eV, is well under HSE06's with spin–orbit coupling, 2.91, so their edges may be other states than the real ones, or have other shapes.", "The remaining notes are on the crystal's structure and ground state.", "The crystal lies 10 meV per atom above another structure of this formula, one built by analogy with a form of LiAuF₄, in space group C2/c."]}, "run_times": {"this_property": ["r²SCAN single point with band energies, 5 runs (6 atoms, 144 k-points): from 10 s (bands at 258 k-points) to 17 s (bands at 290 k-points) on 4 vCPUs (Intel Xeon), summing to 70 s.", "BoltzTraP2, band interpolation and Boltzmann transport (6 atoms, 3 bands, 712 irreducible k-points): 15 s on 4 vCPUs (AMD EPYC).", "Together these used 5.7 vCPU-minutes."]}}